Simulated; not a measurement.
{"formula": "BeCdGe2P4", "space_group": "I-4", "property": "surface energy and band edges", "of": {"face": "(0 0 1)", "terminations": ["CdGe, with 2 P at 1.45 Å beneath it as cut", "2 P, with BeGe at 1.23 Å beneath it as cut"]}, "method": {"name": "r²SCAN on a slab", "program": "dft"}, "notes": ["The cut breaks 6.7 Cd–P (2.50 Å) and 6.7 Ge–P (2.32 Å) bonds per nm², for the two new faces together.", "The slab's two sides differ, so its energy and stress are their means, and any pair of numbers is in the order of the terminations.", "The slab is bare and stoichiometric. A learned potential (PET-OMat) chose its cut.", "The remaining notes are on the crystal's structure and ground state.", "The gap in r²SCAN is typically 20 to 30% too narrow, by our tests."], "caution": "Some of these results are doubtful; see the notes after them.", "structure": {"cell": {"a": 5.444, "c": 10.735}, "sites": [["Be", "2a", 0, 0, 0], ["Cd", "2c", 0, 0.5, 0.25], ["Ge", "2b", 0, 0, 0.5], ["Ge", "2d", 0, 0.5, 0.75], ["P", "8g", 0.2247, 0.2538, 0.8854]], "relaxed_in": "r²SCAN", "starting_structure": "a calculated one from the Open Quantum Materials Database", "slab": {"atoms": 32, "thickness_A": 21.5, "surface_cell": {"a": 5.44, "b": 5.44, "gamma": 90.0}}}, "values": {"mean_surface_energy_J_per_m2": null, "ionisation_energy_eV": null, "electron_affinity_eV": null}, "ground_state": {"method": "r²SCAN", "program": "dft", "energy_above_hull_meV_per_atom": 44, "magnetic_order": "none"}, "notes_on_the_results": {"notes": ["As cut, the slab has an electric field inside, from a polar cut or from charge that passes between its sides, and it wasn't relaxed. Another termination of this face needn't have one. Such a field tilts a slab's levels, and makes its energy depend on its thickness. So its figures are unreliable, and none is given as a value."], "on_the_method": {"known_error": "None applies, since it gives no value."}}, "run_times": {"this_property": ["The learned potential PET-OMat, first guess at the structure, which DFT may not use (8 atoms): 13 s on 4 vCPUs (AMD EPYC).", "The learned potential PET-OMat, screening and relaxations of candidate slabs, 3 runs (at most 128 atoms): from 89 s (1 face) to 6.0 min (14 faces) on 16 vCPUs (AMD EPYC), summing to 9.8 min.", "r²SCAN relaxation in a fixed cell (32 atoms, 6 k-points, cell with vacuum, 5 steps): 48 s on 4 vCPUs (AMD EPYC 9R45).", "r²SCAN relaxation in a fixed cell (48 atoms, 6 k-points, cell with vacuum, 5 steps): 32 s on 16 vCPUs (AMD EPYC).", "r²SCAN relaxation in a fixed cell (48 atoms, 6 k-points, cell with vacuum, 8 steps): 8 s on one H100 GPU.", "r²SCAN single point, 6 runs: from 17 s (16 atoms, 40 k-points) to 85 s (48 atoms, 8 k-points, cell with vacuum) on 4 vCPUs, summing to 4.9 min.", "r²SCAN single point (48 atoms, 18 k-points, cell with vacuum): 4 s on one H100 GPU.", "r²SCAN single point with band energies, 2 runs: 11 s (8 atoms, 4×4×4 k-mesh, bands at 1 k-point) and 2.9 min (48 atoms, 8 k-points, bands at 18 k-points, cell with vacuum) on 4 vCPUs.", "HSE06 single point with band energies (8 atoms, 5×5×5 k-mesh, bands at 4 k-points): 32 s on 16 vCPUs (AMD EPYC).", "r²SCAN single point with band energies (8 atoms, 5×5×5 k-mesh, bands at 1 k-point): 7 s on 4 vCPUs (AMD EPYC).", "r²SCAN single point with band energies, 2 runs (64 atoms, 18 k-points, bands at 22 k-points, cell with vacuum): 2.0 to 2.5 min each on 16 vCPUs (AMD EPYC).", "r²SCAN single point, 4 runs: from 9 s (8 atoms, 80 k-points) to 23 s (32 atoms, 6 k-points, cell with vacuum) on 4 vCPUs (AMD EPYC), summing to 57 s.", "r²SCAN single point, 18 runs: from 17 s (32 atoms, 16 k-points, cell with vacuum) to 4.5 min (80 atoms, 54 k-points, cell with vacuum) on 16 vCPUs (AMD EPYC), summing to 20 min.", "HSE06 single point, 4 runs (cell with vacuum): from 73 s (32 atoms, 6 k-points) to 3.4 min (48 atoms, 8 k-points) on 16 vCPUs (AMD EPYC), summing to 8.5 min.", "r²SCAN relaxation in a fixed cell, 6 runs (cell with vacuum): from 35 s (48 atoms, 6 k-points, 8 steps) to 4.0 min (80 atoms, 24 k-points, 8 steps) on 16 vCPUs (AMD EPYC), summing to 11 min.", "Together these used 15 vCPU-hours and 12 s of an H100.", "These runs were for 6 cuts of its faces together."]}}